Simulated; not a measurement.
{"formula": "V12Al3Ge", "space_group": "Pmmm", "property": "electric field gradients and quadrupole couplings", "method": {"name": "r²SCAN", "program": "dft", "known_error": "In our tests on 74 crystals, none a known magnet or with a U, 83 quadrupole couplings lay typically 10% from the measured ones, but small ones can be far off, and in four salts with nearly degenerate d orbitals Fe's Mössbauer splittings were mostly 1.6 to 3 times too large."}, "notes": ["The gradients are for atoms at rest. Vzz is the tensor's principal value of largest size. A coupling is the size of eQVzz/h, for the isotope's tabulated quadrupole moment Q (Stone, IAEA, INDC(NDS)-0833, 2021). A site's number counts its element's sites in the structure's order.", "The gradients are those of the magnetic state, whose order, uneven filling of the orbitals or slight distortion can give a site a gradient or an asymmetry that the structure's symmetry forbids. Where it makes a site's atoms differ, the largest is given. An NQR line leaves out the hyperfine field of that order, which would split it.", "The remaining notes are on the crystal's structure and ground state.", "r²SCAN can give a metal moments that are too large, or that the real one lacks, and can choose the wrong order."], "caution": "Some of these results are doubtful; see the notes after them.", "values": {"sites": {"V1": {"Vzz_1e21_V_per_m2": 3.13, "asymmetry": 0.13, "isotope": "51V", "quadrupole_coupling_size_MHz": 3.94, "highest_NQR_line_MHz": 0.842}, "V2": {"Vzz_1e21_V_per_m2": -2.38, "asymmetry": 0.61, "isotope": "51V", "quadrupole_coupling_size_MHz": 2.99, "highest_NQR_line_MHz": 0.616}, "V3": {"Vzz_1e21_V_per_m2": 1.61, "asymmetry": 0.08, "isotope": "51V", "quadrupole_coupling_size_MHz": 2.02, "highest_NQR_line_MHz": 0.433}, "V4": {"Vzz_1e21_V_per_m2": -1.91, "asymmetry": 0.34, "isotope": "51V", "quadrupole_coupling_size_MHz": 2.4, "highest_NQR_line_MHz": 0.509}, "V5": {"Vzz_1e21_V_per_m2": 2.29, "asymmetry": 0.86, "isotope": "51V", "quadrupole_coupling_size_MHz": 2.88, "highest_NQR_line_MHz": 0.568}, "Al1": {"Vzz_1e21_V_per_m2": 0.69, "asymmetry": 0.58, "Vzz_axis": "at 81° to its shortest bond (to V)", "isotope": "27Al", "quadrupole_coupling_size_MHz": 2.45, "highest_NQR_line_MHz": 0.696}, "Al2": {"Vzz_1e21_V_per_m2": 0.25, "asymmetry": 0.19, "Vzz_axis": "towards a neighbouring V", "isotope": "27Al", "quadrupole_coupling_size_MHz": 0.891, "highest_NQR_line_MHz": 0.265}, "Ge": {"Vzz_1e21_V_per_m2": 0.83, "asymmetry": 0.67, "isotope": "73Ge", "quadrupole_coupling_size_MHz": 3.93, "highest_NQR_line_MHz": 0.631}}}, "structure": {"cell": {"a": 4.787, "b": 4.79, "c": 9.639}, "sites": [["V", "2m", 0, 0.2495, 0], ["V", "2n", 0, 0.251, 0.5], ["V", "2s", 0.5, 0, 0.1272], ["V", "2s", 0.5, 0, 0.3745], ["V", "4x", 0.2521, 0.5, 0.2538], ["Al", "1f", 0.5, 0.5, 0], ["Al", "2q", 0, 0, 0.2523], ["Ge", "1h", 0.5, 0.5, 0.5]], "relaxed_in": "r²SCAN", "starting_structure": "a calculated one from the Alexandria database"}, "ground_state": {"method": "r²SCAN", "program": "dft", "energy_above_hull_meV_per_atom": 78, "magnetic_order": "antiferromagnetic"}, "notes_on_the_results": {"notes": ["By Löwdin's projections, Al1's p orbital along the axis of Vzz holds 0.93 electrons, and the two across it 0.95 each on average; Al2's p orbital along the axis of Vzz holds 0.94 electrons, and the two across it 0.95 each on average. These counts move charge from anions to cations, so they compare only between sites with like neighbours, and to about 0.03 electron. In our tests an imbalance of under 0.2 electron followed the gradient poorly.", "At V1, V2, V3, V4, V5 and Ge, a coarser mesh of k-points may change the gradient by up to a quarter, or by 0.04 × 10²¹ V/m² where it is small.", "Where the asymmetry is near 1, Vzz's sign and axis say little.", "The remaining notes are on the crystal's structure and ground state.", "In its magnetic order, a distortion strains the crystal by up to 0.5% and shifts atoms by up to 0.08 Å, which is averaged out in the structure that is given."]}, "run_times": {"this_property": ["r²SCAN single point with electric field gradients, 2 runs (16 atoms, spin-polarised): 4.1 min (432 k-points) and 8.0 min (900 k-points) on 16 vCPUs (AMD EPYC).", "r²SCAN single point (16 atoms, 432 k-points, spin-polarised): 4.5 min on 16 vCPUs (AMD EPYC).", "Together these used 4.4 vCPU-hours."]}}